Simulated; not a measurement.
{"material": "amorphous Al₄₃Si₃₈Zr₁₀B₉ oxynitride with 16% N", "nominal_atomic_percent": {"Al": 16.47, "B": 3.45, "N": 9.87, "O": 51.83, "Si": 14.55, "Zr": 3.83}, "how_its_cells_were_made": "The learned potential PET-MAD-S 1.6 cooled 6 melts of about 100 atoms (starting temperature 4000 to 4500 K) at 110 to 120 K/ps, with its pressure corrected to DFT's, to 45% of their starting temperature, and then to 300 K in a few ps. VASP, in r²SCAN+rVV10 without spin, then relaxed each glass's atoms and volume at 0 K. Springs kept the hot anions from pairing. So fast a quench leaves more disorder than a real glass has, and the composition may really crystallise or unmix.", "cell": "Number 3 of 6. One cell's values scatter about the glass's.", "atoms_in_the_cell": {"Al": 17, "B": 3, "N": 10, "O": 53, "Si": 15, "Zr": 4}, "structure": {"method": "A learned potential's quench, last relaxed in r²SCAN+rVV10 by our DFT code.", "cubic_cell_side_angstrom": 10.814, "positions_angstrom": {"Al": [[3.52, 8.23, 5.05], [5.71, 9.09, 2.67], [7.52, 3.12, 1.63], [1.71, 0.13, 4.8], [7.91, 3.46, 9.15], [7.57, 5.57, 7.3], [8.07, 8.78, 0.81], [10.8, 10.4, 2.11], [9.83, 5.0, 8.54], [10.76, 4.83, 3.95], [7.08, 0.92, 4.05], [6.84, 8.13, 8.6], [4.16, 3.77, 5.45], [9.81, 3.31, 6.13], [6.71, 1.05, 10.12], [9.87, 1.68, 3.45], [7.58, 6.29, 10.62]], "B": [[0.88, 7.41, 8.76], [6.12, 5.45, 4.5], [6.02, 9.48, 10.61]], "N": [[6.36, 5.9, 5.85], [0.36, 6.14, 8.48], [8.15, 5.29, 9.26], [5.55, 9.36, 9.27], [5.61, 6.7, 8.43], [3.86, 5.01, 6.92], [6.74, 5.8, 3.19], [1.29, 9.95, 0.88], [10.14, 3.21, 4.34], [6.96, 1.4, 8.32]], "O": [[5.29, 1.51, 0.17], [9.68, 3.23, 9.06], [3.38, 0.47, 4.44], [2.79, 2.57, 7.76], [8.11, 8.7, 5.06], [1.27, 1.04, 6.2], [1.91, 5.68, 0.61], [7.83, 2.43, 10.76], [5.72, 0.08, 3.2], [9.67, 9.54, 0.73], [10.2, 8.97, 3.24], [4.33, 7.84, 6.6], [3.5, 3.55, 0.45], [2.12, 7.6, 8.11], [5.06, 4.59, 4.24], [0.28, 5.78, 5.44], [3.25, 8.31, 10.74], [8.05, 7.54, 7.39], [0.3, 8.44, 9.48], [6.94, 0.67, 5.74], [0.53, 0.52, 3.55], [2.68, 4.73, 9.19], [8.52, 10.04, 7.32], [5.77, 8.75, 0.93], [2.41, 6.85, 5.24], [9.12, 1.8, 6.67], [7.58, 9.08, 2.59], [8.75, 0.18, 3.89], [7.03, 3.8, 7.58], [10.01, 1.3, 1.65], [8.4, 6.99, 1.3], [1.34, 5.54, 3.11], [6.05, 5.88, 0.56], [9.58, 6.14, 3.5], [7.67, 2.2, 3.05], [4.99, 3.19, 8.83], [1.96, 9.19, 4.84], [4.78, 8.32, 3.87], [8.54, 4.51, 1.64], [10.39, 8.34, 6.11], [3.98, 5.77, 2.2], [5.75, 3.65, 1.67], [2.21, 7.78, 2.28], [5.12, 2.54, 6.24], [2.53, 3.25, 5.21], [0.64, 3.62, 6.92], [7.16, 10.35, 0.05], [7.78, 7.97, 10.05], [10.66, 0.3, 9.71], [0.99, 3.24, 10.78], [3.7, 10.0, 2.04], [3.91, 1.88, 2.36], [9.15, 4.81, 6.86]], "Si": [[2.2, 4.28, 10.68], [8.34, 5.89, 2.52], [8.71, 9.37, 3.74], [0.13, 9.69, 10.47], [5.94, 2.6, 7.59], [5.54, 5.37, 1.98], [2.41, 6.15, 2.08], [7.95, 0.76, 6.99], [2.63, 9.03, 1.22], [4.09, 0.43, 3.05], [4.58, 2.59, 1.09], [8.86, 8.65, 6.51], [5.06, 6.34, 6.85], [3.66, 3.86, 8.21], [1.79, 2.52, 6.46]], "Zr": [[1.65, 5.71, 6.88], [4.04, 8.0, 8.92], [10.29, 2.02, 10.57], [0.61, 7.6, 4.51]]}}, "density": {"method": "The volume that VASP's r²SCAN+rVV10 gave after the learned potential's quench.", "known_error": "It was 4% from the measured density (root mean square) in 45 oxide glasses and dense films.", "g_per_cm3": 2.97}, "thermal_conductivity": {"method": "Calculated by the harmonic theory of Allen and Feldman, in r²SCAN+rVV10 without spin, by our plane-wave PAW DFT code. That relaxed the cell's atoms again at its volume, to 0.003 eV/Å, and found its force constants by perturbation theory, at 500 eV and Γ. They were interpolated to 4×4×4 wavevectors, with the long-ranged forces of the Born charges. A mode's diffusivity sums its couplings to the others by the heat flux, and we gave that sum's delta function a Gaussian's standard deviation of 1.5 meV, which is four spacings of the lower half of the modes. The modes have Bose–Einstein statistics, and the structure is frozen at every temperature. Anharmonicity, the long free paths of sound waves, any electrons' heat and a film's interfaces are left out.", "known_error": "It usually reads low, and it failed its check on films. For about 55 bulk oxide glasses at room temperature, it gave a median 0.8 of the measured value, and 0.65 to 1.1 for eight in ten. About a quarter of those were measured as diffusivities, which we multiplied by our own heat capacities. For 19 oxide and nitride films the median was 0.8 too, but that range was 0.5 to 1.6, and it predicted the changes between one laboratory's films no better than assuming none. In–Zn and In–Ga–Zn oxides read 0.45 to 0.75, and no oxide of Hf or Zr could be checked. Other temperatures are nearly unchecked, and the cold values can be much lower still, as Si₃N₄'s was at 100 K.", "at_300_k_w_per_m_k": 1.01, "along_x_y_and_z_at_300_k_w_per_m_k": [1.09, 0.935, 1.01], "by_temperature_w_per_m_k": {"100 K": 0.455, "150 K": 0.664, "200 K": 0.817, "250 K": 0.93, "300 K": 1.01, "400 K": 1.13, "500 K": 1.19, "600 K": 1.24}}, "dielectric_response": {"method": "Perturbation theory in r²SCAN+rVV10 by our DFT code, on a shifted 2×2×2 mesh, with the ions' part from the harmonic modes at Γ. One soft mode can dominate that part in a cell.", "known_error": "These weren't themselves checked against measurements. In 356 oxide cells both constants were a median 2% above those of a method in VASP, whose static constant erred by about 25% against measured oxides. That one was 1.6 to 1.8 times too high for five of nine films with much La or Zr, and only 0.4 to 0.6 of the four highest measured constants, those of Nb₂O₅, SrTa₂O₆, LaLuO₃ and a bismuth borate.", "electronic_dielectric_constant": 2.93, "static_dielectric_constant": 7.96, "mean_born_charges_e": {"Al": 2.77, "B": 2.16, "N": -2.17, "O": -1.86, "Si": 3.28, "Zr": 4.35}}, "run_times": ["r²SCAN+rVV10 relaxation, perturbation theory with a field and Allen–Feldman sums in our DFT code (102 atoms): 392 s on 16 vCPUs (AMD EPYC)."]}